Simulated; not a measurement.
{"formula": "TiCoPdAl", "space_group": "F-43m", "property": "magnetic moments under pressure", "method": {"name": "r²SCAN, from cells of slightly less and more volume with the shape and atoms relaxed, at 0 K", "program": "dft", "known_error": "In our tests of r²SCAN on three strongly magnetic metals, the net moment's fall with pressure was within 12% of the measured one in two of them, but three times too small in YFe₂, and in 29 crystals whose d ln m/d ln V was 1 or more, another meta-GGA found no magnetic order in half, and typically differed by a factor of two in the rest."}, "notes": ["The remaining notes are on the crystal's structure and ground state.", "r²SCAN puts the magnetic metals Cr, Fe and Co too low in energy beside many of their compounds, so one that has been made can seem unstable, most of all where that element is among its competing phases.", "r²SCAN can give a metal moments that are too large, or that the real one lacks, and can choose the wrong order."], "caution": "The crystal's structure or ground state is in some doubt; see the notes after the results.", "structure": {"cell": {"a": 6.056}, "sites": [["Ti", "4a", 0, 0, 0], ["Co", "4c", 0.25, 0.25, 0.25], ["Pd", "4d", 0.75, 0.75, 0.75], ["Al", "4b", 0.5, 0.5, 0.5]], "relaxed_in": "r²SCAN", "starting_structure": "a calculated one from the Open Quantum Materials Database"}, "values": {"log_moment_slope_with_log_volume": 0.78, "hydrostatic_bulk_modulus_GPa": 168}, "ground_state": {"method": "r²SCAN", "program": "dft", "energy_above_hull_meV_per_atom": 32, "magnetic_order": "antiferromagnetic"}, "notes_on_the_results": {"notes": ["With 2% less and more volume (steps of 0.02 in ln V), and the shape and atoms relaxed, in the same magnetic order, the pressure changes by +3.50 and −3.20 GPa, which is a bulk modulus of 168 GPa.", "The integral of the spin density's size, which is 0.50 μB per atom, changes by −1.58% when squeezed and by +1.53% when stretched, so d ln m/d ln V is 0.78.", "The remaining notes are on the crystal's structure and ground state.", "In its magnetic order, a distortion strains the crystal by up to 1.7%, which is averaged out in the structure that is given."]}, "run_times": {"this_property": ["r²SCAN relaxation in a fixed cell, 5 runs (16 atoms, 392 k-points, spin-polarised, 1 step): 42 to 73 s each on 16 vCPUs (Intel Xeon), summing to 4.6 min."]}}